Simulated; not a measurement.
{"formula": "Ti4V2C3S3", "space_group": "C2/c", "property": "orbital make-up of the electronic states", "method": {"name": "r²SCAN, with Löwdin's projections of the states", "program": "our DFT code", "known_error": "In our tests on 61 crystals, our DFT code and VASP agreed within 0.05 eV on a centre and 1 point on a share nine times in ten, but another choice of orbitals often changes a share by 10 to 60% of itself, and typically moves a centre by 0.1 eV, or by 0.3 for an early metal's d and 0.7 for a metal's p."}, "notes": ["Our DFT code projects the states on free atoms' orbitals, made orthogonal by Löwdin's method, and our own script averages over energy, so counts and shares are approximate.", "A shell's centre is the mean energy of the middle 80% of its filled states, over all its element's atoms, and its marks are the means around their 10% and 90% points. Its count includes its share of the bonds, so a formally empty shell has one too.", "Energies are from the Fermi level, and states are counted down to −17 eV. A shell may have gaps between its marks, so its centre is a mean and needn't be a level. Weight in a distant band can pull a mark far out, and the centre too.", "Densities of states are of both spins, and are converged to about 5%, except beside narrow peaks and in dips. Those at the Fermi level are averaged over about 0.1 eV, so beside a steep edge they take in its tail.", "The rest of the states lies in shells that aren't named, such as most elements' outer s, or in no orbital, as between the atoms. Most metals' empty p shells aren't projected on, so their neighbours' counts and shares take in part of that weight."], "caution": "The crystal's structure or ground state is in some doubt; see the notes after the results.", "values": {"filled_shells": {"Ti 3d": {"electrons_per_atom": 2.9, "centre_eV": -3.39, "lower_mark_eV": -8.5, "upper_mark_eV": -0.6}, "V 3d": {"electrons_per_atom": 3.8, "centre_eV": -2.9, "lower_mark_eV": -7.1, "upper_mark_eV": -0.5}, "C 2p": {"electrons_per_atom": 3.4, "centre_eV": -4.01, "lower_mark_eV": -5.8, "upper_mark_eV": -3.0}, "S 3p": {"electrons_per_atom": 4.6, "centre_eV": -5.26, "lower_mark_eV": -7.2, "upper_mark_eV": -2.9}}, "states_at_the_fermi_level_per_eV_per_atom": 0.4, "mean_states_per_eV_per_atom_in_ranges_from_the_fermi_level": {"−1.5 to 0 eV": 0.36, "−0.3 to 0 eV": 0.42, "0 to 0.3 eV": 0.44, "0 to 1.5 eV": 0.72}, "shares_at_the_fermi_level_percent": {"Ti 3d": 49, "V 3d": 40, "S 3p": 5, "C 2p": 3, "the rest": 3}, "states_at_the_fermi_level_per_eV_per_atom_of_its_element": {"Ti 3d": 0.59, "V 3d": 0.94, "C 2p": 0.051, "S 3p": 0.074}}, "structure": {"cell": {"a": 9.538, "b": 5.508, "c": 11.462, "beta": 106.05}, "sites": [["Ti", "8f", 0.1165, 0.0828, 0.0999], ["Ti", "8f", 0.2164, 0.0831, 0.4], ["V", "8f", 0.0534, 0.4161, 0.9092], ["C", "4c", 0.25, 0.25, 0], ["C", "8f", 0.083, 0.2508, 0.5], ["S", "4e", 0, 0.9072, 0.25], ["S", "8f", 0.1621, 0.4212, 0.2499]], "relaxed_in": "r²SCAN", "starting_structure": "a calculated one from the Open Quantum Materials Database"}, "ground_state": {"method": "r²SCAN", "program": "our DFT code", "energy_above_hull_meV_per_atom": 36, "magnetic_order": "antiferromagnetic", "kind_of_order_is_decided_in_this_method": false}, "notes_on_the_results": {"notes": ["Within 1.5 eV of the Fermi level the density of states, per eV and atom and averaged over about 0.1 eV, is highest (1.25) at the upper end of that range. Within 1.5 eV of the Fermi level it is lowest (0.21) at −0.50 eV.", "The remaining notes are on the crystal's structure and ground state.", "The magnetic order is undecided, since the lowest states are too close to rank with confidence. Only some starts reach its moments, and DFT often gives such a metal moments that the real one lacks, so this one's may not be real."]}, "run_times": {"this_property": ["Our DFT code, r²SCAN single point with density of states (24 atoms, 256 k-points, 1,176-point k-mesh for the density of states, spin-polarised): 10 min on 16 vCPUs (Intel Xeon)."]}}